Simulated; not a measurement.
{"formula": "Rb2La2IrO7", "space_group": "R-3c", "property": "Mössbauer parameters", "of": {"nucleus": "193Ir"}, "method": {"name": "r²SCAN", "program": "dft", "known_error": "These runs use the DFT code's usual PAW data, as the ground state did."}, "notes": ["The hyperfine field rests on the calculated magnetic order, leaves out its orbital and dipolar parts, which can be as large, and isn't given as a value. It has hardly been tested at this nucleus, and may be several times off.", "Spin–orbit coupling is left out, which can move the gradients at and beside Ir. In our tests it moved some heavy elements' by next to nothing, and Bi's in Bi₂Se₃ by over half.", "The gradients are those of the magnetic state, whose order, uneven filling of the orbitals or slight distortion can give a site a gradient or an asymmetry that the structure's symmetry forbids.", "The gradient at Ir depends on how its open d shell is filled, which spin–orbit coupling, left out here, can change. In our tests on four salts of Fe with nearly degenerate d orbitals, the splittings were mostly 1.6 to 3 times too large.", "The remaining notes are on the crystal's structure and ground state.", "With spin–orbit coupling a gap in r²SCAN is usually too narrow, so it needn't be nearer the real one than the gap without.", "The magnetic orders were compared without spin–orbit coupling, which is strong on Ir, and can change which is lowest.", "r²SCAN can choose the wrong magnetic order, or give one to a crystal that really has none."], "caution": "The crystal's structure or ground state is in some doubt; see the notes after the results.", "values": {"sites": {"Ir": {"isomer_shift_mm_per_s": 1.02, "quadrupole_splitting_mm_per_s": 0.92, "Vzz_1e21_V_per_m2": 5.97, "asymmetry": 0.03, "Vzz_axis": "along c", "contact_hyperfine_field_T": null}}}, "structure": {"cell": {"a": 5.763, "c": 39.646}, "sites": [["Rb", "12c", 0, 0, 0.087], ["La", "12c", 0, 0, 0.1918], ["Ir", "6b", 0, 0, 0], ["O", "6a", 0, 0, 0.25], ["O", "36f", 0.0183, 0.4345, 0.1929]], "relaxed_in": "r²SCAN", "starting_structure": "a guess, made by putting other elements into another crystal's structure, and relaxing or resizing it with learned potentials"}, "ground_state": {"method": "r²SCAN", "program": "dft", "energy_above_hull_meV_per_atom": 0, "magnetic_order": "antiferromagnetic"}, "notes_on_the_results": {"notes": ["The parameters are for atoms at rest. Velocities are for the γ ray of 73 keV. The splitting has the sign of eQVzz, for the ground level's tabulated quadrupole moment Q of +751 mb (Stone, IAEA, INDC(NDS)-0833, 2021).", "At Ir the calculation gives a contact hyperfine field of size 85.2 T.", "By Löwdin's projections in the DFT code, Ir's d orbitals hold 6.56 electrons, and dxy + dx²−y² − (dxz + dyz)/2 − dz² is −0.09, with z along the axis of Vzz. These counts move charge from anions to cations, so they compare only between sites with like neighbours, and to about 0.03 electron. A positive imbalance makes Vzz more positive, but uneven p orbitals, which aren't counted, often outweigh it.", "The isomer shift is against Ir metal, from the density at the nucleus by a straight line that is fitted to the measured shifts of 7 sites. So few sites make the known error itself unsure, and five of them are complex ions, which we calculated in salts of our own choice.", "The remaining notes are on the crystal's structure and ground state.", "The ground state's band edges weren't searched for again with spin–orbit coupling, so its gap with that may be too wide.", "Without a U, the gap in r²SCAN of a compound with moments on an open d shell can be several times too narrow."]}, "run_times": {"this_property": ["r²SCAN single point with electric field gradients (48 atoms, 72 k-points, spin-polarised): 76 s on 16 vCPUs (Intel Xeon).", "r²SCAN single point (48 atoms, 72 k-points, spin-polarised): 90 s on 16 vCPUs (AMD EPYC).", "Together these used 44 vCPU-minutes."]}}